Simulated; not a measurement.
{"formula": "Zr2VPdN", "space_group": "P4/mmm", "property": "optical response and colour of a metal", "method": {"name": "r²SCAN", "program": "dft", "known_error": "In our tests on 21 metals, its reflectance near 633 nm missed the measured one by 4 percentage points in the median, but by 19 to 28 in copper, TiN and AuAl₂, and in an earlier test by 38 in VN."}, "notes": ["The spectrum is that of independent particles, without local fields or spin–orbit coupling. The free electrons' damping isn't calculated, but taken as 0.1 eV. The transitions between bands are smeared by 0.1 eV, and their lifetimes, which would smooth peaks and dips, are left out.", "A reflectance is a flat surface's at normal incidence, and the colour is that of its mirror reflection in daylight. They and ε are means over polarisations. The film is free-standing and has that mean ε, and the sunlight is AM1.5G. The sphere is far smaller than the wavelength, and a value for a range is a mean over photon energy.", "These are the figures of the magnetic order that is given, and can change much with that order. The plasma energy and colour can be far off if the moments are false.", "The lowest plasmon is taken as the first energy at which ε₁ rises through zero with an ε₂ under 2, or under 5 if that zero is sharp. The strongest peak of energy loss can lie far higher. Over 8 eV ε₁ often grazes zero, so the plasmon can be many eV wide, and another zero could have counted. Its energy hasn't been tested against measurement.", "The remaining notes are on the crystal's structure and ground state.", "r²SCAN can give a metal moments that are too large, or that the real one lacks, and can choose the wrong order."], "structure": {"cell": {"a": 4.466, "c": 3.938}, "sites": [["Zr", "2e", 0, 0.5, 0.5], ["V", "1a", 0, 0, 0], ["Pd", "1c", 0.5, 0.5, 0], ["N", "1b", 0, 0, 0.5]], "relaxed_in": "r²SCAN", "starting_structure": "a calculated one from the Alexandria database"}, "values": {"unscreened_plasma_energy_of_free_electrons_eV": 3.11, "least_unscreened_plasma_energy_over_polarisations_eV": 1.97, "polarisation_of_plasmon_and_onset": "across c", "lowest_plasmon_eV": 13.17, "interband_onset_eV": null, "reflectance_percent": {"450 nm": 50, "550 nm": 52, "633 nm": 51, "650 nm": 51}, "permittivity_at_633_nm": {"ε1": 5.3, "ε2": 21}, "interband_ε2": {"0.5 eV": 41, "0.75 eV": 36, "1 eV": 26, "1.25 eV": 19, "1.5 eV": 22, "2 eV": 21, "3 eV": 12, "5 eV": 9.0}, "colour_CIELAB": {"L*": 77, "a*": -2, "b*": 2, "C*": 3}, "sunlight_absorbed_by_an_opaque_piece_percent": 47, "daylight_through_a_10_nm_film_percent": 22, "width_of_hyperbolic_range_eV": 0.0, "absorption_of_a_small_sphere_in_water_um2_per_um3": {"400 to 700 nm": 15, "700 to 1350 nm": 5.3}, "mean_interband_ε2_from_800_to_2500_nm": 28}, "ground_state": {"method": "r²SCAN", "program": "dft", "energy_above_hull_meV_per_atom": 37, "magnetic_order": "antiferromagnetic"}, "notes_on_the_results": {"notes": ["The free electrons' plasma energy is 3.11 eV (3.5 across c and 2.0 along c). The plasmon is given for light polarised across c, where the crystal conducts best. That polarisation's ε₁ first rises through zero at 0.89 eV, but with an ε₂ of 20 that is too damped to count as a plasmon. The lowest zero that is sharp, or has little loss, is the plasmon at 13.17 eV.", "For light polarised across c, the ε₂ of the transitions between bands is already over 1 at 0.3 eV, the lowest energy that is looked at, so no onset is given. A clear window, in which it stays under 1 just above the plasmon, is looked for only where the plasmon lies under 5 eV.", "The absorption of a small sphere of it in water has no strong, clear peak between 0.5 and 5 eV, but rises to 54 μm² per μm³ by 5 eV. The sphere's plasmon needs ε₁ near −3.5 and a small ε₂.", "From 4.37 eV to 5.00 eV, ε₁ is negative for one polarisation and positive for another, and that is the widest of several such stretches. But to count as hyperbolic it has to be larger in size than ε₂ in both, and no such range is 0.05 eV wide. Within that stretch it comes nearest at 4.60 eV, where ε is −1.3 + 10i across c and 1.3 + 10i along c."]}, "run_times": {"this_property": ["r²SCAN single point with independent-particle optics (10 atoms, 640 k-points, 320-point k-mesh for the optics, 149 bands, k·p interpolation between the k-points, spin-polarised): 84 s on 16 vCPUs (Intel Xeon)."]}}